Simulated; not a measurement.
{"property": "capture of carriers at a defect's level", "host": "4H-SiC", "formula": "SiC", "space_group": "P6_3mc", "defect": "C on a site of Si next to Sc on a site of Si", "symbol": "C_Si–Sc_Si", "level": "(+1/0)", "lies_on": "the quasi-cubic site of Si and the quasi-cubic site of Si", "method": "Every value is calculated by DFT, and not measured, in our plane-wave PAW DFT code. Each is under its method's name: the screened hybrid HSE06; DD-r²SCAN, which is r²SCAN with a share of 1/ε∞ = 0.151 of unscreened exact exchange; the middle-range hybrid HISS; or plain r²SCAN, whose gap is too narrow. The cell has 160 sites, on r²SCAN's lattice, with a shifted 2×2×2 k-mesh and smooth cutoffs centred on 390 eV (HSE06, DD-r²SCAN, HISS and r²SCAN). Each charge's start came from a search of many sites, shapes and spins in r²SCAN and HSE06, on an earlier build. HSE06 relaxed those starts. To find two states that a downhill path joins, one charge's structure is then given the other charge and relaxed. Each method relaxed both states at those spins, and followed each along the line through the minima, with closed shells kept unpolarised. Lower electronic states were searched for at both minima's structures, and not at the other points. The points take a looser SCF tolerance than the default, which moved a test's energy by under 0.2 meV. Where the carrier leaves its orbital on the defect, the difference of the two curves is extended as a straight line. Levels have Kumagai and Oba's correction (Phys. Rev. B 89, 195205), and count from that method's own band edges. The ions beyond the cell are added, as a second vibration that a point charge displaces, to the relaxation energies, Huang–Rhys factors, light, barriers and cross-sections. Cross-sections follow Alkauskas, Yan and Van de Walle (Phys. Rev. B 90, 075202), on each method's anharmonic curves. All take HSE06's electron–phonon coupling with the bands within 26 meV of the edge, uncorrected for the cell's charge, and a point charge's Sommerfeld factor at HSE06's harmonic mean mass. That analysis is by our own code. There is no spin–orbit coupling, dispersion term, vibrational entropy or narrowing of the gap by vibrations.", "lab_check": {"result": "This kind missed most of the marks that were set before it was compared with measurements. Only its levels passed. The figures are HSE06's, mostly for Si, Ge and GaN, and no gate oxide or silicon nitride was checked.", "levels": "Passed in HSE06 and DD-r²SCAN, and missed in the other two. 55 of 57 were found, and missed by 0.13 eV on average (10% of the gap), and by up to 0.67. DD-r²SCAN's missed by 0.13, HISS's by 0.18 and r²SCAN's by 0.28. Differences within a host missed by 0.14 eV, which is 90% of their mean size, though those over 0.2 eV had the right sign in 93% of pairs. The only three in oxides (Ga₂O₃ and ZnO) were all about 0.4 eV too shallow (34 to 71% of their depth). HSE06's gaps of GaN and AlN are 8% too narrow, and the other hybrids' 5 to 16% too wide. Oxides' gaps may be further off.", "relaxation_energies": "Missed. 20 were too large by 0.17 eV on average (53% of the measured mean), as an offset and not a factor, and the other hybrids' were larger still. In GaN about 0.07 eV of that comes from how the measured ones are defined. Changes within a host were good to 28%, and those over 0.1 eV had the right sign in 96% of pairs. Ten phonon energies were 37% too low, largely as they leave out the ions beyond the cell.", "light": "Missed. All 16 energies were too low, by 0.45 eV on average (17%; DD-r²SCAN's missed by 12% and HISS's by 11%) and by up to 1.3 in ZnO, though changes over 0.2 eV within a host all had the right sign. Ten widths in GaN were within 11% on average, but their order was unreliable.", "cross_sections": "Missed badly. 30 of 44 got a value. The 16 that release under three times their relaxation energy were off by a median factor of 10, and by up to 10⁵. The other 14 were off by a median factor of about 6,000, and by up to 10¹⁰ or more, nearly all too low, as were all 7 at attractive centres.", "barriers": "Missed. The cross-sections' own had a value for only 11, which missed by 0.02 eV on average, or as much as their size. Of the 16 classical barriers on the curves, 8 were under 0.1 eV, and the rest were 0.12 to 2.3 eV. So a high barrier or a small cross-section here doesn't show that the real capture is slow."}, "known_error": "A random sample, of 69 levels of 25 defects, was repeated in HSE06 in a cell about twice as large, at one k-point. In gaps over 2 eV the levels moved by 0.3% of the gap on average, the relaxation energies by 1.5% of their mean and the barriers by 5% of theirs. In narrower gaps those were 1.3%, 7% and 27%, the last mostly in a few cases. Cross-sections typically moved under twofold, but at worst by over 10⁵ (in Ge). By the later, fuller set of those repeats, about one in nine distances between the minima, and one in seven Huang–Rhys factors, moved by 10% or more. Searching 26 crossings in all coordinates changed their barriers by about 20% of their mean, and lowered 5 by over 0.1 eV. In a small cell, VASP's HSE06 repeated 172 sums of the two relaxation energies to 0.3% of their mean in the wider gaps, and to 0.5% in the narrower. In one more it ended in another electronic state, and was 55% higher. A barrier that rests on an extended curve is rough. Searching 61 defects again, with three times the random moves, found a lower state at 7 of their 183 stable charges (4%).", "definitions": "Q is the mass-weighted distance along the straight line from the higher charge's minimum (x = 0) to the lower's (x = 1). A charge's relaxation energy is its energy at the other's structure above its own minimum. Its phonon energy is from the cell's curvature along Q about that minimum, and its Huang–Rhys factor counts the phonons in its relaxation. A barrier on the curves is the least classical energy at which the two states meet, with the carrier at its band's edge. Tunnelling or a crossing off the line can make a real activation energy far lower, and a repulsive centre's field adds to it. Marcus's is (released − λ)²/4λ, for the mean relaxation energy λ, where the two are within twofold. A capture is inverted if it releases more than the final charge's relaxation energy. Light's energies are vertical ones, between the level and that band's edge. They're given where they lie in the gap and both charges keep the carrier on the defect, and don't show that it glows. A width is at half height, for a Gaussian. It takes one vibration along the line for all those in the cell, and so is narrower than they would give wherever soft and stiff ones both take part. A cross-section is for direct capture by many phonons alone, into one final structure, and is the coefficient over √(3kT/m), with the density-of-states mass. It leaves out capture through excited or hydrogen-like states, other vibrations, Auger capture and light, so a real one can be far larger. The carrier is taken to be in its band, though many oxides trap holes by themselves. A host's atom between the sites, with an empty site beside it, has sometimes just swung aside by about 1 Å, with its bonds whole. A small v is a vacancy.", "notes_with_values_in_HSE06_unless_they_name_another_method": ["Some of these results are doubtful; see the notes after them."], "band_gap_eV": {"HSE06": 3.14, "DD-r²SCAN": 3.5, "HISS": 3.68, "r²SCAN": 2.61}, "level_above_valence_band_eV": {"HSE06": 1.79, "DD-r²SCAN": 1.87, "HISS": 2.09, "r²SCAN": -0.08}, "distance_between_the_minima_u½Å": {"HSE06": 1.22, "DD-r²SCAN": 1.22, "HISS": 1.26, "r²SCAN": 3.27}, "longest_move_of_an_atom_Å": {"HSE06": 0.17, "DD-r²SCAN": 0.17, "HISS": 0.18, "r²SCAN": 0.62}, "part_of_each_relaxation_energy_from_ions_beyond_the_cell_eV": 0.09, "states": [{"charge": 1, "net_spin_μB": 0, "structure_in_HSE06": "One C lies on a 4-fold site of Si, with 4 C at 1.57 to 1.61 Å and 1 Sc at 2.89 Å. One Sc lies 0.31 Å from a 4-fold site of Si, with 6 C at 2.10 to 2.90 Å. Those two atoms are 2.89 Å apart. Of the host's other atoms, these have drawn together: C–C from 3.08 to 1.59 Å. Of the host's other atoms, these have drawn apart: C–Si from 1.88 to 2.83 Å.", "relaxation_energy_eV": {"HSE06": 0.56, "DD-r²SCAN": 0.57, "HISS": 0.64, "r²SCAN": 0.45}, "phonon_energy_meV": {"HSE06": 51, "DD-r²SCAN": 52, "HISS": 53, "r²SCAN": 62}, "Huang_Rhys_factor": {"HSE06": 9.9, "DD-r²SCAN": 10.0, "HISS": 11.0, "r²SCAN": 6.6}}, {"charge": 0, "net_spin_μB": 1, "structure_in_HSE06": "One C lies on a 4-fold site of Si, with 4 C at 1.53 to 1.62 Å and 1 Sc at 2.88 Å. One Sc lies on a 4-fold site of Si, with 6 C at 2.10 to 2.92 Å. Those two atoms are 2.88 Å apart. Of the host's other atoms, these have drawn together: C–C from 3.08 to 1.61 Å. Of the host's other atoms, these have drawn apart: C–Si from 1.88 to 2.76 Å.", "relaxation_energy_eV": {"HSE06": 0.52, "DD-r²SCAN": 0.55, "HISS": 0.59, "r²SCAN": 1.92}, "phonon_energy_meV": {"HSE06": 53, "DD-r²SCAN": 54, "HISS": 55, "r²SCAN": 77}, "Huang_Rhys_factor": {"HSE06": 8.9, "DD-r²SCAN": 9.2, "HISS": 9.9, "r²SCAN": 25.0}}], "electron_capture": {"reaction": "C_Si–Sc_Si(+1) + e⁻ → C_Si–Sc_Si(0)", "centre": "attractive", "energy_released_eV": {"HSE06": 1.35, "DD-r²SCAN": 1.64, "HISS": 1.59, "r²SCAN": 2.68}, "barrier_rests_on_an_extended_curve_in": "HSE06, DD-r²SCAN, HISS and r²SCAN", "barrier_on_the_curves_eV": {"r²SCAN": "0.4 to 1.1, by where the extension begins"}, "Marcus's_barrier_eV": {"HSE06": 0.3, "DD-r²SCAN": 0.52, "HISS": 0.39}, "emitted_light_eV": {"HSE06": 0.83, "DD-r²SCAN": 1.09, "HISS": 1.0, "r²SCAN": 0.76}, "its_width_at_0_K_eV": {"HSE06": 0.39, "DD-r²SCAN": 0.4, "HISS": 0.41, "r²SCAN": 0.28}, "absorbed_light_that_frees_the_carrier_eV": {"HSE06": 1.9, "DD-r²SCAN": 2.2, "HISS": 2.23}, "doubts_on_the_cross_section": "An attractive centre often captures much faster through its hydrogen-like states.", "direct_multiphonon_cross_section_at_300_K_cm²": {"HSE06": 1.5e-16, "DD-r²SCAN": 4.9e-18, "HISS": 2.3e-17}, "its_range_among_the_hybrids_in_decades": 1.5, "in_HSE06": {"coupling_eV_per_u½Å": 0.064, "coupling_taken_at": "C_Si–Sc_Si(0)", "Sommerfeld_factor_at_300_K": 9.5, "coefficient_at_300_K_cm³_per_s": 3e-09, "cross_section_cm²": {"150 K": 1.6e-16, "450 K": 2.3e-16}, "its_activation_energy_near_300_K_eV": 0.02}}, "hole_capture": {"reaction": "C_Si–Sc_Si(0) + h⁺ → C_Si–Sc_Si(+1)", "centre": "neutral", "energy_released_eV": {"HSE06": 1.79, "DD-r²SCAN": 1.87, "HISS": 2.09, "r²SCAN": -0.08}, "Marcus's_barrier_eV": {"HSE06": 0.73, "DD-r²SCAN": 0.77, "HISS": 0.88}, "emitted_light_eV": {"HSE06": 1.24, "DD-r²SCAN": 1.3, "HISS": 1.45}, "its_width_at_0_K_eV": {"HSE06": 0.44, "DD-r²SCAN": 0.44, "HISS": 0.47}, "absorbed_light_that_frees_the_carrier_eV": {"HSE06": 2.31, "DD-r²SCAN": 2.41, "HISS": 2.68, "r²SCAN": 1.84}, "doubts_on_the_cross_section": "In HSE06 the capture releases over three times its relaxation energy, where one vibration gives far too little, and other routes usually take over.", "direct_multiphonon_cross_section_at_300_K_cm²": {"HSE06": 2e-20, "DD-r²SCAN": 6e-21, "HISS": 1.6e-21}, "its_range_among_the_hybrids_in_decades": 1.1, "in_HSE06": {"coupling_eV_per_u½Å": 0.022, "coupling_taken_at": "C_Si–Sc_Si(+1)", "Sommerfeld_factor_at_300_K": 1.0, "coefficient_at_300_K_cm³_per_s": 1.8e-13, "cross_section_cm²": {"150 K": 1.2e-20, "450 K": 5.2e-20}, "its_activation_energy_near_300_K_eV": 0.05}}, "agreement_between_methods": {"the_level_lies": {"in the gap's upper half": "HSE06, DD-r²SCAN and HISS", "outside the gap": "r²SCAN"}, "the_lower_barrier_on_the_curves_is": {"the electron's": "HSE06, DD-r²SCAN and HISS"}, "the_electron's_capture_is": {"inverted": "HSE06, DD-r²SCAN, HISS and r²SCAN"}, "the_hole's_capture_is": {"inverted": "HSE06, DD-r²SCAN and HISS", "not inverted": "r²SCAN"}, "range_of_λ_among_the_hybrids_as_percent_of_its_mean": 14}, "atoms_in_HSE06": {"orbital_that_takes_the_carrier": "By Löwdin's projections at x = 0.5 and one k-point, which can make like atoms differ, it has 49% on Si1 (mostly p) and 6% on C3 (mostly p), and 13% on the half of the atoms that is furthest from the defect.", "bonds_and_near_distances_that_change_most_Å_from_+1_to_0": ["C11–Si3 1.933 → 1.868", "C9–Si1 1.802 → 1.867", "C10–Si1 1.811 → 1.870", "C3–Sc1 2.335 → 2.283", "C10–Si2 1.935 → 1.886", "Si1–C11 1.809 → 1.855"], "columns": "atom | place at x = 0, in Å from the defect's middle | move to x = 1, in Å | moments at x = 0 and 1, in μB | Bader charges likewise", "nearest_atoms": ["C1 | 0.62 1.30 0.13 | 0.01 -0.03 -0.02 | 0.00 0.02 | 0.02 0.02", "Sc1 | -0.62 -1.30 -0.13 | -0.02 -0.01 0.01 | 0.00 0.02 | 1.82 1.81", "C2 | 1.98 1.45 -0.64 | -0.03 -0.07 -0.01 | 0.00 0.05 | -1.39 -1.34", "C3 | 1.21 0.06 -0.66 | -0.04 -0.09 -0.01 | 0.00 0.06 | -1.47 -1.59", "C4 | -0.68 2.02 -0.50 | 0.00 -0.01 0.00 | 0.00 0.00 | -2.04 -2.05", "C5 | 0.69 1.24 1.74 | 0.00 -0.01 -0.01 | 0.00 0.00 | -2.04 -2.06", "C6 | -2.50 -0.49 -0.62 | -0.01 0.01 0.00 | 0.00 0.00 | -2.73 -2.74", "C7 | -0.83 -3.36 -0.63 | 0.00 -0.01 0.00 | 0.00 0.00 | -2.74 -2.75", "C8 | -0.81 -1.44 2.02 | 0.00 0.00 0.01 | 0.00 0.00 | -2.74 -2.75", "Si1 | 2.25 4.16 0.15 | 0.05 -0.15 -0.06 | 0.00 0.39 | 2.72 2.24", "C9 | 0.71 4.75 -0.58 | 0.01 0.02 0.01 | 0.00 0.04 | -2.84 -2.85", "C10 | 2.26 3.87 1.94 | 0.00 0.03 0.02 | 0.00 0.04 | -2.84 -2.86", "C11 | 3.79 4.75 -0.59 | 0.03 0.07 0.00 | 0.00 0.05 | -2.84 -2.87", "Si2 | 2.27 5.69 2.59 | 0.00 -0.01 -0.01 | 0.00 0.02 | 2.83 2.85", "Si3 | 3.81 6.58 0.05 | 0.01 0.00 0.00 | 0.00 0.03 | 2.85 2.87"]}, "curves_in_HSE06": {"columns": "x | Q in u½Å | the cell's energy in eV above its own minimum, of C_Si–Sc_Si(+1) | of C_Si–Sc_Si(0). Brackets mark a point that the curve leaves out, as one charge's electrons are changing their state there or before it, and a dash one that wasn't obtained.", "points": ["-2.45 | -2.99 | 2.589 | –", "-1.77 | -2.16 | 1.390 | (2.153)", "-1.15 | -1.40 | 0.593 | (1.445)", "-0.55 | -0.67 | 0.137 | (0.896)", "0.00 | 0.00 | 0.000 | 0.430", "0.25 | 0.30 | 0.029 | 0.253", "0.50 | 0.61 | 0.117 | 0.117", "0.75 | 0.91 | 0.264 | 0.030", "1.00 | 1.22 | 0.469 | 0.000", "1.54 | 1.88 | 1.111 | 0.150", "2.08 | 2.54 | 1.998 | 0.605", "2.64 | 3.22 | 3.144 | 1.396", "3.24 | 3.95 | 4.583 | 2.587"]}, "host_crystal": {"primitive_cell_Å": ["3.0779 0.0000 0.0000", "-1.5390 2.6655 0.0000", "0.0000 0.0000 10.0772"], "supercell_matrix": [[0, 4, 0], [2, -1, -1], [-5, -2, 0]], "nearest_image_Å": 12.3, "means_over_directions_in_r²SCAN": {"optical_permittivity": 6.64, "static_permittivity": 10.0, "mean_longitudinal_optical_phonon_meV": 121}, "masses_of_one_band_and_valley_in_HSE06": {"electron": {"density_of_states": 0.35, "harmonic_mean": 0.34}, "hole": {"density_of_states": 1.6, "harmonic_mean": 0.68}}}, "notes_on_the_results": {"notes_with_values_in_HSE06_unless_they_name_another_method": ["In r²SCAN the search's lowest C_Si–Sc_Si(+1) had a net spin of 2 μB, but that method's values here are at HSE06's spin.", "At the other charge's structure C_Si–Sc_Si(+1) has a lower electronic state than the one whose values are given: by 0.20 eV in r²SCAN (net spin 1.4 μB).", "This C_Si–Sc_Si(0) lies 1.57 eV above the lowest that was found at that charge, which lies on the hexagonal site of Si and the quasi-cubic site of Si. The level between the two charges' lowest states, which needs a change of site, is at 0.23 eV from the valence band's edge.", "In r²SCAN an atom ended over 0.25 Å from its start, so the values are for another structure than HSE06's.", "In r²SCAN the level lies outside the gap, so one of the two charges would give up its carrier to a band.", "In r²SCAN a curve has a hump between the minima, so the straight line is a poor path, and its barriers, phonon energies and cross-sections may be far off."]}, "run_times": ["HSE06 relaxation and search for lower electronic states in our DFT code, 4 runs (160 atoms): 21 to 30 s each on one H100.", "HSE06 in our DFT code: both charges' relaxations, the points of both curves, and the searches for lower electronic states (160 atoms): 181 s on one H100.", "HSE06 relaxation of the perfect supercell, and band edges in the primitive cell, in our DFT code (160 atoms): 12 s on one H200.", "HSE06 electron–phonon couplings with the band edges in our DFT code (160 atoms): 95 s on one H100.", "DD-r²SCAN in our DFT code: both charges' relaxations, the points of both curves, and the searches for lower electronic states (160 atoms): 181 s on one H100.", "DD-r²SCAN relaxation of the perfect supercell, and band edges in the primitive cell, in our DFT code (160 atoms): 15 s on one H100.", "HISS in our DFT code: both charges' relaxations, the points of both curves, and the searches for lower electronic states (160 atoms): 223 s on one H100.", "HISS relaxation of the perfect supercell, and band edges in the primitive cell, in our DFT code (160 atoms): 33 s on one H200.", "r²SCAN in our DFT code: both charges' relaxations, the points of both curves, and the searches for lower electronic states (160 atoms): 1,132 s on 32 vCPUs (AMD EPYC 9755).", "r²SCAN relaxation of the perfect supercell, and band edges in the primitive cell, in our DFT code (160 atoms): 17 s on 32 vCPUs (AMD EPYC)."]}